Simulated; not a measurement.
{"formula": "Mn3C2", "space_group": "R-3c", "property": "surface energy and work function", "of": {"face": "(0 1 -1 2)", "termination": "Mn, with C at 0.46 Å beneath it as cut"}, "method": {"name": "r²SCAN on a slab", "program": "dft", "known_error": "In our r²SCAN tests on four faces of Fe and Ni, work functions were 0.25 to 1.0 eV too low, and Fe's mean surface energy matched measurement; other magnets' are untested."}, "notes": ["The slab was started in the crystal's magnetic order, and no other was tried at the face.", "The surface stress is rough: in our test on one face of a metal, it went from 0.8 to 1.9 N/m with the mesh and the thickness.", "The moments are sizes, for each element's outermost atoms, however deep those lie. Each is within a sphere whose radius is about 0.4 of its atom's shortest bond, so a change in that bond at the face changes the value by that alone.", "The cut breaks 53.1 Mn–Mn (2.73 to 2.95 Å) and 15.2 Mn–C (1.95 Å) bonds per nm², for the two new faces together.", "The slab is bare and stoichiometric. A learned potential (PET-OMat) chose its cut and starting positions, from which r²SCAN relaxed it. A reconstruction may have been missed, and no other thickness was tried.", "The remaining notes are on the crystal's structure and ground state.", "r²SCAN can give a metal moments that are too large, or that the real one lacks, and can choose the wrong order."], "structure": {"cell": {"a": 4.987, "c": 13.293}, "sites": [["Mn", "18e", 0.3176, 0, 0.25], ["C", "12c", 0, 0, 0.1543]], "relaxed_in": "r²SCAN", "starting_structure": "a calculated one from the Alexandria database", "slab": {"atoms": 30, "thickness_A": 10.9, "surface_cell": {"a": 4.99, "b": 5.28, "gamma": 90.0}}}, "values": {"surface_energy_J_per_m2": 1.75, "work_function_eV": 4.14, "tensile_surface_stress_averaged_over_directions_N_per_m": 3.3, "outer_atoms_move_out_from_slab_middle_A": {"Mn": -0.06}, "moment_within_spheres_of_topmost_atoms_μB": {"Mn": 2.77}, "their_moment_within_spheres_in_the_crystal_μB": {"Mn": 2.22}}, "ground_state": {"method": "r²SCAN", "program": "dft", "energy_above_hull_meV_per_atom": 61, "magnetic_order": "ferromagnetic"}, "run_times": {"this_property": ["The learned potential PET-OMat, first guess at the structure, which DFT may not use (10 atoms): 10 s on 4 vCPUs (Intel Xeon).", "The learned potential PET-OMat, screening and relaxations of candidate slabs, 3 runs (at most 96 atoms): from 44 s (1 face) to 1.9 min (13 faces) on 16 vCPUs, summing to 3.4 min.", "r²SCAN relaxation in a fixed cell, 3 runs (30 atoms, spin-polarised, cell with vacuum, 5 steps): from 26 s (64 k-points) to 72 s (56 k-points) on 16 vCPUs, summing to 2.5 min.", "r²SCAN single point, 4 runs (spin-polarised): from 27 s to 2.3 min (both of those: 30 atoms, 121 k-points, cell with vacuum) on 16 vCPUs, summing to 5.2 min.", "r²SCAN single point, 2 runs (10 atoms, spin-polarised): 75 s (1,815 k-points) and 6.5 min (2,178 k-points) on 4 vCPUs.", "Together these used 3.5 vCPU-hours.", "These runs were for 3 cuts of its faces together."]}}